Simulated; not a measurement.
{"formula": "K2ScPuO6", "space_group": "Fm-3m", "property": "magnetic ordering temperature, exchange couplings and magnons", "method": {"name": "r²SCAN+U (U = 1 eV on Pu) fit to collinear orders' energies, with a classical Monte Carlo", "program": "The DFT code and UppASD 6.0.2", "known_error": "Our tests had too few crystals with such spins to give its error."}, "notes": ["The couplings are from the energies of collinear orders, with the relaxed crystal held. 10 runs were made, in cells of up to 40 atoms. The k-meshes have 16 to 36 points.", "The Curie–Weiss temperature is much rougher than an ordering temperature, and can have the wrong sign where couplings compete.", "With the same couplings, quantum spins S would have mean-field and Curie–Weiss temperatures (S + 1)/S times as large as these classical ones.", "With a U the couplings and magnons may still be too strong. Classical spins order too low, which can hide that in the temperature.", "The remaining notes are on the crystal's structure and ground state.", "With spin–orbit coupling a gap in r²SCAN+U is usually too narrow, so it needn't be nearer the real one than the gap without.", "r²SCAN+U can choose the wrong magnetic order, or give one to a crystal that really has none."], "caution": "Some of these results are doubtful; see the notes after them.", "structure": {"cell": {"a": 8.23}, "sites": [["K", "8c", 0.25, 0.25, 0.25], ["Sc", "4a", 0, 0, 0], ["Pu", "4b", 0.5, 0.5, 0.5], ["O", "24e", 0.2566, 0, 0]], "relaxed_in": "r²SCAN+U (U = 1 eV on Pu)", "starting_structure": "a calculated one from the Alexandria database"}, "values": {"neel_temperature_K": null}, "ground_state": {"method": "r²SCAN+U", "program": "dft", "energy_above_hull_meV_per_atom": 18, "magnetic_order": "antiferromagnetic"}, "notes_on_the_results": {"notes": ["Because of the f moments of Pu, none of the figures below is given as a value.", "They are fitted to E = −Σ J e·e over pairs of unit vectors, so a positive J favours parallel spins. There are 2 couplings, out to 8.2 Å, which take in those of longer bonds. The fit misses the energies by 0.01 meV per spin, where those energies span 3.8 meV per spin. The spins are Pu 1.0 μB, by the orders' net moments. Spin–orbit coupling is left out, and the functional describes the f moments of Pu badly, so what follows may be far from the truth.", "The chief couplings in meV, each with the first atom's number of such neighbours and how their spins lie: Pu–Pu +0.04 (12 at 5.82 Å, half opposed), −0.62 (6 at 8.23 Å, opposed).", "All of one atom's couplings add up to: Pu +3.75 meV. In such a sum each counts as positive where it favours this order. In the model, parallel spins lie 3.5 meV per spin above this order, with the structure held.", "In the model this order is stable against every small turn, so no spiral, canting or other order lies lower.", "In a classical Monte Carlo (UppASD) it orders at 11 K, against 14 K in mean field. The order's stiffness depends on distant couplings, which stand in for all longer ones, so the Monte Carlo's figure is rough. The Curie–Weiss temperature is −12 K for these classical spins.", "Magnons, by UppASD's linear spin-wave theory without anisotropy: their band is 7.8 meV wide, and long waves travel at 5.3 km/s. But the long waves depend too much on distant couplings for that to be given as a value.", "The remaining notes are on the crystal's structure and ground state.", "The ground state's moments on plutonium are the spins alone, without the orbital moments that spin–orbit coupling brings. The real moments on plutonium, and their order, may be quite different, or they may vanish."]}, "run_times": {"this_property": ["r²SCAN+U single point, 8 runs (spin-polarised): from 36 s (20 atoms, 36 k-points) to 3.0 min (40 atoms, 16 k-points) on 4 vCPUs (Intel Xeon), summing to 11 min.", "r²SCAN+U single point, 2 runs (40 atoms, 16 k-points, spin-polarised): 22 to 48 s each on 16 vCPUs.", "UppASD, classical Heisenberg Monte Carlo temperature scan with the model's ground state and spin waves (2 spins and 18 couplings per cell, supercells of some thousands of spins): 17 s on 16 vCPUs (AMD EPYC).", "Together these used 69 vCPU-minutes."]}}